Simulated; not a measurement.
{"reaction": "[RuF(H₂O)₅]²⁺ + e⁻ ⇌ [RuF(H₂O)₅]⁺", "what": "Reduction of Ru(III) with 1 × fluoride, at a net charge of +2, to Ru(II), with no proton", "ligand": {"name": "fluoride", "as_a_neutral_molecule": "HF", "SMILES_without_its_movable_protons,_and_with_its_donors_numbered": "[F-:1]"}, "about": "An equilibrium in water at 25 °C and infinite dilution, of the sort that decides what wet etches, cleans and polishes dissolve and keep in solution. A complex here has one central atom, and is given in its lowest form found, with whatever number of bound waters that has. Ions and ligands are crossed to fill series, so many of these species would really precipitate, polymerise or react further, or form too slowly to be seen, and none of that is considered.", "series": ["Reduction of M(III) with 1 × fluoride, at a net charge of +2, to M(II), with no proton", "Reduction of Ru(III) with 1 × L, at a net charge of +2, to Ru(II), with no proton", "Reduction of Ru(III) with n × fluoride, at a net charge of +3 − n, to Ru(II), with no proton", "Reduction of Ru(III) with 1 × fluoride, at a net charge of q, to Ru(II), with no proton"], "method": {"solvent": "There are two models of the water, both inside a continuum. The fuller one gives each solute 12 explicit outer waters, beyond any that are bound to its centre. The other has no outer waters. The continuum has no hydrogen bonds, and hydrates small or highly charged ions too weakly, so without outer waters a reaction that neutralises charge is often too favourable by many powers of ten.", "structures": "The learned potential OrbMol-v2, with a cheap continuum and corrections from DFT, searched the number of bound waters, the donors, the protons' places, the shape and the conformation. The lowest forms were then relaxed in B3LYP-D4 by PySCF, in C-PCM water with SMD's radii, with def2-SVP on H to F, def2-TZVP on heavier atoms (less the main groups' f functions), and diffuse functions on N, chalcogens and halogens. They were ranked by their free energy in ωB97M-V, the main method, less 8 kJ/mol for each bound water, which is our estimate of its gain from outer waters. The lowest was given outer waters, as were any close second and any likely form with one or two more bound waters, which may last only among outer ones. The lowest of those was then taken, by that method and the potential's vibrations, or by DFT's own where those were in doubt. It's used in every method. The model with no outer waters uses the form from which that cluster was begun, which needn't be its own lowest. Except under its clusters, a species is described below as it is with no outer waters.", "outer_waters": "The learned potential searched about 250 arrangements of the outer waters on that form, and B3LYP-D4 relaxed the whole of the likeliest cluster in which the solute keeps its protons and ligands. Its vibrations are from one-sided differences of DFT's forces, less the potential's estimate of their anharmonic error. A solute X has the chemical potential of X(H₂O)₁₂, less that of (H₂O)₁₂ at a twelfth of the liquid's concentration. One minimum so stands for the liquid's many arrangements. Bound waters may come off as it relaxes, which leaves more than 12 outer ones, and those further ones are subtracted at water's own chemical potential. The solute's conformation isn't searched again among the waters, so it may keep an inner hydrogen bond that they would really open. A free ligand, or an ion with only water's ligands, usually has the mean of two or three independent searches. Any CCSD(T) value with outer waters is ωB97M-V's, plus what CCSD(T) changes in the reaction without them, in which each proton is for this counted as H₃O⁺ less H₂O. There is none if a species has another form among the waters.", "free_energies": "All methods share the terms for nuclear motion: a rigid rotor with B3LYP-D4's unscaled harmonic vibrations, from differences of its forces, with Grimme's free-rotor entropy for modes under about 100 cm⁻¹. Small imaginary wavenumbers, which waters' nearly free turns often give, count as real. The terms include the spin's multiplicity and the symmetry number, which for a complex and its clusters is that of its donors on the nearest ideal polyhedron, halved if it's chiral and its ligand isn't. A linear complex has the whole molecule's, if that is larger. Other forms, conformers and orbital degeneracy aren't counted. Solutes are at 1 mol/L, and water is the pure liquid.", "energies": "Final energies are single points by PySCF, in the def2-TZVPD basis with density fitting, in SMD's continuum of water at 25 °C, with SMD18's radii for Br and I and at least 2 Å for each metal. Elements past Kr have def2's scalar-relativistic core potentials, and there is no other relativity, no spin–orbit coupling and no counterpoise correction. The second continuum is C-PCM, with 1.2 times the van der Waals radii (1.32 Å for H, and at least 2.4 Å for metals) and no surface tensions. The values in a vacuum are on the same structures. There most ions with two or more negative charges don't bind their last electrons, which only the basis holds in. Open shells are unrestricted. Several fillings of the centre's open shell were tried where its levels lie close. ", "water": "With outer waters, a water molecule's chemical potential is the step from (H₂O)₁₂ to (H₂O)₁₃, by the means of about 16 searches of each. Without them, it's that of one molecule in the continuum, at 55.34 mol/L.", "protons": "With outer waters, the proton's chemical potential is calculated, as the step from (H₂O)₁₂ to H⁺(H₂O)₁₂. Without them it isn't calculated: its hydration free energy is −1112.5 kJ/mol, which Tissandier and colleagues derived from measurements (as given by Kelly, Cramer and Truhlar, J. Phys. Chem. B 111, 408).", "electrons": "The electron is at the standard hydrogen electrode, with H₂ gas at 1 bar calculated in the same method.", "properties": "Charges, spins and Wiberg's bond orders are of ωB97M-V's orbitals in SMD, in intrinsic atomic orbitals that are built on the free atoms' Hartree–Fock orbitals. The frontier levels are that calculation's too, where the lowest empty one is often a diffuse state, and the dipole is about the centre of mass.", "tests": "Of 464 species that were searched again with twice the starts, 13 came out over 14 kJ/mol lower with outer waters, which is 2.5 powers of ten in a constant, and 13 as much higher. The largest fall was 25 kJ/mol. Of 925 searches of outer waters on ions that had several, 1 ended over 25 kJ/mol above their middle one, or the lower of two. Such a stray is left out, but wouldn't be noticed in a complex with a ligand, which nearly always has only one. In 189 reactions with no outer waters, ωB97M-V/def2-QZVPPD was 2.9 kJ/mol from the main method on average (4.2% of their free energies' mean size). In 189 reactions with no outer waters, ωB97M-V by Psi4 was 0.9 kJ/mol from the main method on average (1.3% of their free energies' mean size).", "runs": "The runs below include those on rival forms, whose warnings needn't apply to the forms that are used."}, "results": [{"model": "with 12 outer waters", "equation": "[RuF(H₂O)₅]²⁺ + e⁻ ⇌ [RuF(H₂O)₅]⁺", "known_error": "Against 76 potentials that were measured, or follow from measured constants, ωB97M-V's values with 12 outer waters were 0.20 V off on average (34% of their mean size), with a mean error of +0.12. The other methods' average misses were: PBE0-D3(BJ) 0.19, r²SCAN-D4 0.31, CCSD(T) 0.08 (on 12). Between like-charged cases that differ only in the ion or the ligand, the 104 changes were off by 35% of their measured mean size, and 96% of the 83 of 0.2 V or more had the right sign. Within one oxidation state, the 46 changes were off by 14% of their measured mean size, and 100% of the 35 of 0.2 V or more had the right sign. The check of ωB97M-V, whose marks were 0.3 V, 50% and 85%, was passed. For the 13 with this case's charges, the mean error was +0.08, with a standard deviation of 0.17. For the 5 with this ion, the mean error was +0.05, with a standard deviation of 0.07. Too few have this ligand to give an error for those.", "scatter": "Independent searches of one solute's outer waters scatter by about 6 kJ/mol, which here is a standard deviation of about 0.08 in the value.", "standard potential against the hydrogen electrode, in V": {"ωB97M-V": 0.15, "PBE0-D3(BJ)": -0.01, "r²SCAN-D4": -0.33}, "agreement": "The 3 methods differ in sign, and span 0.48, or 320% of ωB97M-V's value. They share the structures and the model of the water, whose errors aren't in that spread."}, {"model": "with no outer waters", "equation": "[RuF(H₂O)₅]²⁺ + e⁻ ⇌ [RuF(H₂O)₅]⁺", "known_error": "Against 76 potentials that were measured, or follow from measured constants, ωB97M-V's values with no outer waters were 0.47 V off on average (83% of their mean size), with a mean error of +0.43. The other methods' average misses were: PBE0-D3(BJ) 0.36, r²SCAN-D4 0.27, LC-ωPBE-D3(BJ) 0.44, CCSD(T) 0.29 (on 12). Between like-charged cases that differ only in the ion or the ligand, the 104 changes were off by 29% of their measured mean size, and 99% of the 83 of 0.2 V or more had the right sign. Within one oxidation state, the 46 changes were off by 18% of their measured mean size, and 100% of the 35 of 0.2 V or more had the right sign. The check of ωB97M-V, whose marks were 0.3 V, 50% and 85%, was missed. For the 13 with this case's charges, the mean error was +0.54, with a standard deviation of 0.17. For the 5 with this ion, the mean error was +0.47, with a standard deviation of 0.24. Too few have this ligand to give an error for those.", "standard potential against the hydrogen electrode, in V": {"ωB97M-V": 0.51, "PBE0-D3(BJ)": 0.14, "r²SCAN-D4": -0.15, "LC-ωPBE-D3(BJ)": 0.17}, "agreement": "The 4 methods differ in sign, and span 0.66, or 129% of ωB97M-V's value. They share the structures and the model of the water, whose errors aren't in that spread.", "in_another_continuum": {"ωB97M-V in C-PCM": 0.96}}], "free_energy's_parts_kJ_per_mol, with H₂ as the reductant": {"ωB97M-V energy in a vacuum": 412.9, "ωB97M-V SMD solvation": 681.1, "the protons' cited hydration": -1112.5, "B3LYP-D4 nuclear motion, with spin and symmetry": -31.1, "total with no outer waters": -49.6, "ωB97M-V change to the model with outer waters": 34.7, "total with 12 outer waters": -14.9}, "species": [{"species": "[RuF(H₂O)₅]²⁺", "spin": "doublet", "spins_tried": ["doublet"], "ωB97M-V_⟨S²⟩": 0.752, "coordination_number": 6, "shape": "octahedral", "opposite_each_other": ["F and H₂O", "H₂O and H₂O", "H₂O and H₂O"], "bonds_to_the_centre": [{"donor": "F", "B3LYP-D4_lengths_Å": [1.927], "ωB97M-V_bond_orders": [0.55]}, {"donor": "H₂O", "B3LYP-D4_lengths_Å": [2.039, 2.04, 2.062, 2.091, 2.094], "ωB97M-V_bond_orders": [0.39, 0.39, 0.35, 0.34, 0.33]}], "ωB97M-V_charges_e": {"Ru": 1.47, "F": -0.62, "H₂O, on average": 0.23}, "ωB97M-V_spin_on_the_centre": 0.9, "most_positive_proton": {"on": "O", "ωB97M-V_charge_e": 0.455, "B3LYP-D4_bond_length_Å": 0.974}, "ωB97M-V_levels_eV": {"highest filled": -10.021, "lowest empty": -1.236}, "ωB97M-V_dipole_D": 13.14, "ωB97M-V_SMD_solvation_energy_kJ_per_mol": -1035.8, "B3LYP-D4_zero_point_energy_kJ_per_mol": 342.5, "symmetry_number": 4, "searched": {"relaxations by the learned potential": 396, "constitutions ranked by DFT": 9, "forms that DFT began to relax": 10}, "B3LYP-D4_harmonic_wavenumbers_cm⁻¹": "85 122 138 147 161 169 175 190 195 197 204 214 232 237 385 427 431 436 439 474 514 531 552 614 628 758 778 790 817 839 1588 1590 1596 1601 1608 3694 3699 3704 3709 3711 3773 3774 3775 3778 3784", "B3LYP-D4_atoms_Å": "Ru 0.000 0.000 0.000; F 0.040 1.657 -0.983; O 1.775 -0.595 -0.938; O 1.028 0.889 1.520; O -1.031 -0.878 -1.526; O -0.057 -1.779 1.042; O -1.825 0.566 0.850; H 2.372 0.144 -1.155; H 0.778 -2.264 1.173; H 0.556 1.022 2.363; H -0.585 -1.602 -2.003; H -2.128 1.435 0.528; H -0.542 -1.802 1.886; H -1.943 -1.166 -1.339; H 1.912 0.536 1.730; H -1.807 0.640 1.821; H 2.312 -1.226 -0.427", "its_clusters_with_outer_waters": [{"hydrogen_bonds_given_to_the_outer_waters": 10, "hydrogen_bonds_taken_from_them": 2, "ωB97M-V_charge_on_them_e": 0.78, "B3LYP-D4_bonds_to_the_centre_Å": {"F": [1.979], "H₂O": [2.029, 2.031, 2.043, 2.093, 2.126]}, "ωB97M-V_chemical_potential_less_that_with_no_outer_waters_kJ_per_mol": -78.7}], "the_first_cluster's_B3LYP-D4_atoms_Å": "Ru 0.000 0.000 0.000; F -0.006 1.504 -1.287; O 1.497 -1.021 -1.112; O 1.423 0.937 1.101; O -1.454 -0.921 -1.078; O -0.017 -1.559 1.320; O -1.534 0.963 1.049; H 2.246 -0.424 -1.422; H 0.874 -1.963 1.470; H 1.207 1.250 2.023; H -1.134 -1.648 -1.682; H -1.298 1.901 1.303; H -0.490 -1.347 2.177; H -2.272 -1.220 -0.574; H 2.357 0.581 1.089; H -1.687 0.484 1.905; H 1.933 -1.675 -0.515; O -3.647 -1.609 0.191; H -3.656 -1.890 1.135; H -4.168 -2.276 -0.281; O -0.173 -2.572 -2.715; H 0.622 -2.156 -2.319; H -0.116 -3.510 -2.475; O -3.764 -2.290 2.901; H -4.623 -2.049 3.283; H -3.642 -3.226 3.127; O 0.895 1.953 3.500; H 1.668 2.364 3.917; H 0.439 1.444 4.213; O 3.889 -0.039 0.906; H 3.988 0.178 -0.056; H 4.617 0.400 1.371; O -1.588 -0.657 3.188; H -2.385 -1.224 3.289; H -1.304 -0.327 4.070; O 2.197 2.894 -1.775; H 1.345 2.441 -1.560; H 2.391 3.447 -1.004; O -0.860 3.389 1.925; H -0.186 3.038 2.552; H -0.359 3.912 1.280; O -0.478 0.508 5.410; H 0.052 -0.054 5.998; H -1.038 1.037 6.001; O 5.043 0.077 -3.955; H 4.792 -0.734 -4.424; H 5.990 -0.030 -3.773; O 3.539 0.534 -1.702; H 3.165 1.449 -1.779; H 4.082 0.368 -2.509; O 2.509 -2.386 1.047; H 2.965 -3.232 1.172; H 3.180 -1.674 1.164"}, {"species": "[RuF(H₂O)₅]⁺", "spin": "singlet", "spins_tried": ["singlet"], "coordination_number": 6, "shape": "octahedral", "opposite_each_other": ["F and H₂O", "H₂O and H₂O", "H₂O and H₂O"], "bonds_to_the_centre": [{"donor": "F", "B3LYP-D4_lengths_Å": [2.055], "ωB97M-V_bond_orders": [0.36]}, {"donor": "H₂O", "B3LYP-D4_lengths_Å": [2.139, 2.142, 2.145, 2.146, 2.174], "ωB97M-V_bond_orders": [0.29, 0.28, 0.28, 0.28, 0.26]}], "ωB97M-V_charges_e": {"Ru": 0.96, "F": -0.76, "H₂O, on average": 0.16}, "most_positive_proton": {"on": "O", "ωB97M-V_charge_e": 0.434, "B3LYP-D4_bond_length_Å": 0.971}, "ωB97M-V_levels_eV": {"highest filled": -7.828, "lowest empty": 0.447}, "ωB97M-V_dipole_D": 7.38, "ωB97M-V_SMD_solvation_energy_kJ_per_mol": -354.7, "B3LYP-D4_zero_point_energy_kJ_per_mol": 333.1, "symmetry_number": 4, "searched": {"relaxations by the learned potential": 264, "constitutions ranked by DFT": 8, "forms that DFT began to relax": 6}, "B3LYP-D4_harmonic_wavenumbers_cm⁻¹": "65i 33 78 82 89 96 125 136 151 153 162 172 176 179 355 367 375 379 381 436 532 536 551 557 568 637 660 666 688 695 1586 1588 1590 1594 1598 3718 3726 3731 3734 3738 3794 3796 3801 3804 3809", "B3LYP-D4_atoms_Å": "Ru 0.000 0.000 0.000; F -0.242 -1.229 -1.629; O 0.255 1.345 1.688; O -1.644 1.122 -0.784; O -1.302 -1.288 1.110; O 1.676 -1.107 0.757; O 1.373 1.204 -1.125; H -2.083 -0.846 1.483; H -1.994 0.666 -1.569; H 2.456 -1.068 0.178; H 1.327 1.012 -2.077; H -0.554 1.503 2.202; H 0.901 1.016 2.335; H -1.661 -1.990 0.540; H 1.212 2.160 -1.052; H -2.403 1.205 -0.182; H 1.495 -2.055 0.872", "its_clusters_with_outer_waters": [{"hydrogen_bonds_given_to_the_outer_waters": 10, "hydrogen_bonds_taken_from_them": 7, "ωB97M-V_charge_on_them_e": 0.32, "B3LYP-D4_bonds_to_the_centre_Å": {"F": [2.157], "H₂O": [2.139, 2.147, 2.156, 2.159, 2.159]}, "ωB97M-V_chemical_potential_less_that_with_no_outer_waters_kJ_per_mol": -51.1}], "the_first_cluster's_B3LYP-D4_atoms_Å": "Ru 0.000 0.000 0.000; F 0.001 -1.360 -1.673; O 0.021 1.372 1.641; O -1.756 1.018 -0.736; O -1.263 -1.345 1.115; O 1.765 -0.962 0.756; O 1.259 1.377 -1.085; H -2.180 -0.969 1.155; H -2.013 0.620 -1.609; H 2.568 -0.776 0.209; H 1.354 1.055 -2.019; H -0.826 1.434 2.152; H 0.691 1.098 2.308; H -1.316 -2.217 0.657; H 0.787 2.246 -1.140; H -2.512 0.822 -0.123; H 1.686 -1.942 0.910; O 3.755 0.103 -0.722; H 3.122 0.840 -0.826; H 4.469 0.456 -0.168; O 1.864 0.091 3.232; H 2.702 0.350 3.643; H 2.087 -0.322 2.363; O -0.127 -1.872 3.571; H -0.567 -1.661 2.714; H 0.629 -1.248 3.606; O -0.506 3.445 -1.149; H -0.490 4.002 -0.356; H -1.134 2.717 -0.941; O -3.463 0.187 1.153; H -3.222 0.724 1.944; H -4.437 0.032 1.172; O -2.058 -0.382 -3.020; H -1.318 -0.901 -2.621; H -2.823 -0.978 -3.014; O 1.294 -3.512 1.466; H 0.559 -3.693 0.838; H 0.852 -3.220 2.286; O -6.180 -0.234 1.207; H -6.626 0.080 0.404; H -6.423 -1.172 1.268; O -2.241 1.503 3.171; H -2.475 2.361 3.555; H -2.125 0.875 3.935; O -0.742 -3.517 -0.415; H -1.288 -4.148 -0.906; H -0.449 -2.822 -1.059; O 1.437 0.010 -3.409; H 0.964 -0.663 -2.862; H 2.340 -0.326 -3.506; O -1.814 -0.335 5.107; H -2.608 -0.841 5.338; H -1.233 -0.970 4.617"}], "run_times": ["a search by a learned potential (OrbMol-v2, with a cheap continuum), with single points by B3LYP-D4 in C-PCM water in PySCF, 4 runs (3 to 17 atoms): 18 to 152 s each on 8 vCPUs (AMD EPYC).", "relaxation of the likeliest forms by B3LYP-D4 in C-PCM water, in PySCF, 4 runs (17 atoms): 102 to 825 s each on 8 vCPUs (AMD EPYC, Intel Xeon).", "a search by a learned potential (OrbMol-v2, with a cheap continuum), with single points and forces by B3LYP-D4 in C-PCM water in PySCF, 2 runs (17 to 20 atoms): 175 to 176 s each on 8 vCPUs (AMD EPYC).", "relaxation of the likeliest forms by B3LYP-D4 in C-PCM water, in PySCF (3 atoms): 17 s on 4 vCPUs (AMD EPYC).", "vibrations by B3LYP-D4 in C-PCM water, in PySCF, 2 runs (2 to 3 atoms): 5 to 7 s each on 4 vCPUs (AMD EPYC).", "def2-TZVPD single points in PySCF, in four functionals in SMD water, and in ωB97M-V also in C-PCM and a vacuum, 10 runs (2 to 17 atoms): 5 to 538 s each on 4 vCPUs (AMD EPYC, Intel Xeon).", "vibrations by B3LYP-D4 in C-PCM water, in PySCF, 2 runs (17 atoms): 188 to 233 s each on 16 vCPUs (AMD EPYC).", "a search of outer waters by a learned potential (OrbMol-v2, with a cheap continuum), 2 runs (53 atoms): 890 to 915 s each on 32 vCPUs (AMD EPYC).", "relaxation with outer waters by B3LYP-D4 in C-PCM water, in PySCF, 2 runs (53 atoms): 660 to 1,074 s each on 16 vCPUs (AMD EPYC, Intel Xeon).", "vibrations with outer waters by B3LYP-D4 in C-PCM water, in PySCF, 5 runs (53 atoms): 1,279 to 1,700 s each on 32 vCPUs (AMD EPYC, Intel Xeon).", "def2-TZVPD single points in PySCF, in three functionals in SMD water, 2 runs (53 atoms): 1,420 to 1,653 s each on 16 vCPUs (AMD EPYC).", "relaxation by B3LYP-D4 in C-PCM water, in PySCF (2 atoms): 17 s on 4 vCPUs (AMD EPYC)."]}